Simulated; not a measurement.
{"formula": "La5RhIr2", "space_group": "Cmcm", "property": "Bader charges", "method": {"name": "r²SCAN, with Bader's analysis of the density", "program": "our DFT code", "known_error": "In our tests on over 100 crystals, our DFT code's and VASP's mean charges of an element differed by 0.01 e in the median, and by about 0.3 e at most, in perchlorates, where our DFT code's match a calculation with all the electrons."}, "notes": ["Sites are numbered by element in the order of the structure's list, and are given only where an element's atoms differ by 0.05 e or more.", "A Bader charge is not an oxidation state: in a salt it's usually smaller, and in an alloy it also counts how the atoms share the space.", "Our own script averages the atoms' charges, and gives any maximum of the density on a bond between two like atoms of a non-metal or metalloid to those atoms.", "Electrons between the atoms, as in an electride, count as an atom's unless the density has a maximum there.", "The values leave out spin–orbit coupling."], "structure": {"cell": {"a": 5.707, "b": 13.395, "c": 14.083}, "sites": [["La", "4c", 0, 0.2475, 0.25], ["La", "8f", 0, 0.1726, 0.5669], ["La", "8f", 0, 0.4496, 0.6184], ["Rh", "4c", 0, 0.7046, 0.25], ["Ir", "8f", 0, 0.3523, 0.061]], "relaxed_in": "r²SCAN", "starting_structure": "a calculated one from the Alexandria database"}, "values": {"mean_charges_e": {"La": 1.19, "Rh": -1.81, "Ir": -2.06}, "charges_of_unlike_sites_e": {"La1": 1.29, "La2": 1.22, "La3": 1.1}, "mean_basin_volumes_Å3": {"La": 31.2, "Rh": 37.1, "Ir": 37.9}}, "ground_state": {"method": "r²SCAN", "program": "our DFT code", "energy_above_hull_meV_per_atom": 69, "magnetic_order": "none"}, "run_times": {"this_property": ["Our DFT code, r²SCAN single point with Bader charges (16 atoms, 180 k-points): 51 s on 16 vCPUs (Intel Xeon)."]}}